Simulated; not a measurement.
{"formula": "CsLa2CuTeS3", "space_group": "Cmcm", "property": "refractive index and optical absorption", "method": {"name": "r²SCAN+rVV10 by independent particles, moved to HSE06's gap, without excitons, local fields, phonons or spin–orbit coupling", "program": "dft", "known_error": "In our tests on 54 crystals with direct gaps over 1.2 eV, it missed the refractive index measured below the gap by 3% on average, while Abbe numbers were about a quarter too high, and absorption near the edge was often only half the measured."}, "notes": ["If p, d or f levels of Te form a band edge, spin–orbit coupling mixes them, which can brighten a weak or forbidden transition, though not one that parity forbids, and can shrink the spread between polarisations. r²SCAN+rVV10 misplaces the f levels of La, so the transitions from or to them are unreliable.", "The onsets share the error of HSE06's gap. In our tests on 80 compounds of Cu or Ag, HSE06 missed the measured gap by 0.35 eV on average, and was usually too narrow.", "Coordinates of k are in the reciprocal axes of the conventional cell.", "The remaining notes are on the crystal's structure and ground state.", "r²SCAN+rVV10 puts Cu's and Ag's filled d levels too high, so such a compound's gap is typically 0.6 to 1.1 eV too narrow, and can close."], "structure": {"cell": {"a": 4.317, "b": 15.162, "c": 14.371}, "sites": [["Cs", "4c", 0, 0.0964, 0.25], ["La", "8f", 0, 0.3528, 0.0654], ["Cu", "4c", 0, 0.8238, 0.25], ["Te", "4a", 0, 0, 0], ["S", "4c", 0, 0.4058, 0.25], ["S", "8f", 0, 0.2606, 0.6137]], "relaxed_in": "r²SCAN+rVV10", "starting_structure": "a calculated one from the Open Quantum Materials Database"}, "values": {"refractive_index_at_long_wavelengths": 2.4, "electronic_permittivity": 5.76, "refractive_index_at_589_nm": 2.57, "refractive_index_at_589_nm_by_polarisation": {"along a": 2.64, "along b": 2.49, "along c": 2.6}, "birefringence_at_long_wavelengths": 0.103, "birefringence_at_589_nm": 0.153, "abbe_number": null, "onset_of_direct_absorption_at_1_per_μm_eV": 3.12, "onset_above_band_gap_eV": 0.88, "onset_of_direct_absorption_at_10_per_μm_eV": 3.31, "direct_absorption_at_589_nm_per_μm": 0, "efficiency_of_an_ideal_solar_cell_0.5_μm_thick_by_direct_absorption_percent": 4.0}, "ground_state": {"method": "r²SCAN+rVV10", "program": "dft", "energy_above_hull_meV_per_atom": 12, "magnetic_order": "none"}, "notes_on_the_results": {"notes": ["Every transition is moved up by 0.79 eV, which makes the least direct gap 2.34 eV, as in HSE06. The band gap in HSE06 is 2.24 eV, and without phonons nothing is absorbed between the two.", "The transition across r²SCAN+rVV10's least direct gap, at the zone-boundary point k = (0, 1, 0), is forbidden or nearly so: its Kane energy 2|p|²/m is under 0.01 eV. The first transition at that point whose mean Kane energy is 1 eV or more lies 0.80 eV higher.", "Direct absorption that is under 1 per μm, but can still matter in a thick piece, begins at the least direct gap of 2.34 eV.", "Some polarisation reaches 1 per μm at 3.11 eV, and at 3.36 eV all of them do, a spread of 0.25 eV. By axis, it is first reached at 3.11 eV along a, 3.17 eV along b and 3.36 eV along c.", "Up to 9 eV, the mean ε₂, smoothed by 0.1 eV, has peaks of 7.5 at 4.1 eV and 6.9 at 6.5 eV.", "The mean index rises by 0.1658 from 656 to 486 nm, for an Abbe number of 9.5, which doesn't count, since the crystal absorbs at or near those wavelengths.", "Sunlight (AM1.5G) offers 9.9 mA/cm² above the band gap of 2.24 eV, of which a film 500 nm thick on a mirror, with no reflection at its front, absorbs 2.3 by direct transitions. With only the radiative loss of a perfect absorber with that gap, a film's efficiency would be 4.0%."]}, "run_times": {"this_property": ["HSE06 single point with band energies (16 atoms, 24 k-points, bands at 4 k-points): 19 s on 16 vCPUs (AMD EPYC).", "r²SCAN+rVV10 single point with independent-particle optics (16 atoms, 48 k-points, 24-point k-mesh for the optics, 215 bands, k·p interpolation between the k-points): 6.7 min on 4 vCPUs (Intel Xeon).", "r²SCAN+rVV10 single point with independent-particle optics (16 atoms, 48 k-points, 1 k-point for the optics, 78 empty bands): 1.8 min on 4 vCPUs (Intel Xeon).", "Together these used 39 vCPU-minutes."]}}